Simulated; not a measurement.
{"formula": "Na2Bi2PaSe6", "space_group": "C2/m", "property": "magnetic ground state among collinear orders", "method": {"name": "r²SCAN+rVV10", "program": "dft", "known_error": "On compounds of Ce, Yb and the actinides in our tests, it told rightly whether a magnet has a net moment or is an antiferromagnet in 29 of 41, and gave moments to 30 of 43 that have no magnetic order. Its competing phases and elements may have used any of our builds. Put on one zero, their energies agreed within 0.13 meV per atom in nine of ten, but about one magnetic run in fifty ended in another state."}, "notes": ["The moments are spins alone, and a site's is that within a sphere whose radius is about 0.4 of its atom's shortest bond.", "The values with spin–orbit coupling rest on a further run, with no atom moved and the spins started along c. All the others leave it out.", "Few compounds of Pa have been made, so a missing competing phase is likelier than usual.", "A partly filled 5f shell has several states in r²SCAN, and a calculation can end in one that is up to 0.1 eV per atom above the lowest, with another gap and another ranking of the magnetic orders.", "The moments on protactinium are the spins alone, without the orbital moment, which opposes the spin and is usually as large or larger. The real moments on protactinium, and their order, may be quite different, or they may vanish.", "r²SCAN puts the filled 5f levels of protactinium too high and the empty ones too low, so the real gap may be much wider than r²SCAN's.", "The ground state's two gaps alone don't show whether spin–orbit coupling has inverted the bands.", "With spin–orbit coupling a gap in r²SCAN+rVV10 is usually too narrow, unless the bands are inverted, so it needn't be nearer the real one than the gap without."], "caution": "Some of these results are doubtful; see the notes after them.", "values": {"magnetic_order": "ferromagnetic", "kind_of_order_is_decided_in_this_method": false, "net_moment_μB_per_formula_unit": 1.0, "magnetisation_T": 0.037, "site_moments_μB": {"Pa": 0.98}, "with_spin_orbit": {"sizes_of_spin_moments_μB": {"Pa": 0.89}, "net_spin_moment_μB_per_formula_unit": 0.92}, "without_it_on_the_same_k_points": {"sizes_of_spin_moments_μB": {"Pa": 0.98}, "net_spin_moment_μB_per_formula_unit": 1.0}, "list_of_orders": [{"order": "spins opposed in none of the Pa–Pa pairs at 7.24 Å and all at 7.33 Å", "energy_meV_per_magnetic_atom": 0.0}, {"order": "parallel spins", "energy_meV_per_magnetic_atom": 0}, {"order": "spins opposed in half of the Pa–Pa pairs at 7.24 Å and none at 7.33 Å", "energy_meV_per_magnetic_atom": 0.1}, {"order": "spins opposed in all of the Pa–Pa pairs at 7.24 Å and none at 7.33 Å", "energy_meV_per_magnetic_atom": 0.2}]}, "structure": {"cell": {"a": 7.274, "b": 12.524, "c": 7.332, "beta": 109.99}, "sites": [["Na", "4g", 0, 0.1708, 0], ["Bi", "4h", 0, 0.3319, 0.5], ["Pa", "2c", 0, 0, 0.5], ["Se", "4i", 0.2402, 0, 0.2623], ["Se", "8j", 0.2447, 0.1647, 0.7377]], "relaxed_in": "r²SCAN+rVV10", "starting_structure": "a calculated one from the Alexandria database"}, "ground_state": {"method": "r²SCAN+rVV10", "program": "dft", "energy_above_hull_meV_per_atom": 16}, "notes_on_the_results": {"notes": ["By their coarse meshes of k-points, the list's energies can be several meV off.", "The magnetic order is undecided, since the lowest states are too close to rank with confidence. One of them has opposed spins and no net moment, and the values are for another. The spins lie 7.2 Å or more apart and hardly couple, so they would be paramagnetic at all but the lowest temperatures.", "This is the lowest state found from seven collinear starts. The list's distances and energies, per Pa, are from rougher runs with fewer k-points, on the structure relaxed from parallel spins. With the full k-points, and relaxed only where that promised a gain, the best other state lies within 0.1 meV per Pa of it. The list leaves out further states, from +0.2 up."]}}